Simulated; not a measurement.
{"formula": "Zn2GeF6", "space_group": "P-31m", "property": "Seebeck coefficient against doping and temperature", "of": {"carriers": "holes"}, "method": {"name": "Boltzmann equation at a constant relaxation time, on HSE06's bands with spin–orbit coupling, as our own script fitted them to its levels and r²SCAN's", "program": "The DFT code and BoltzTraP2 26.3.1", "known_error": "In our only tests with gaps over 1 eV in r²SCAN, on three oxides and TiCoSb, whose gaps reach 2.2 eV, it fell short of all 14 measured coefficients, typically by a third."}, "notes": ["BoltzTraP2 interpolated the bands from 112 k-points that symmetry leaves distinct, and misses further points near the edges by about 1 meV.", "Each mass is that of one parabolic band with as many holes and the same conductivity or Seebeck coefficient.", "The values without an axis are for grains of all orientations side by side.", "While one sign of carrier conducts, the coefficient depends on how the relaxation time changes with energy, and not on its length. The second set of values has scattering in proportion to the density of states, which in doped crystals missed measurements by more, nearly always falling short, and sometimes had the wrong sign.", "Doping only moves the Fermi level in the static crystal's bands, which is crude at 10²¹ per cm³. Phonon drag and polarons are left out, and whether the crystal can be so doped or so heated isn't calculated.", "The remaining notes are on the crystal's structure and ground state.", "The gap of a halide in r²SCAN is typically 25 to 35% too narrow, by our tests."], "caution": "Some of these results are doubtful; see the notes after them.", "values": {"net_doping_per_cm3": [1e+18, 1e+19, 1e+20, 1e+21], "seebeck_coefficient_microvolt_per_K": {"300 K": [565, 368, 182, 58], "600 K": [662, 464, 271, 113], "900 K": [724, 526, 331, 156]}, "seebeck_coefficient_with_scattering_by_density_of_states_microvolt_per_K": {"300 K": [509, 313, 134, 20], "600 K": [599, 401, 208, 48], "900 K": [653, 455, 259, 85]}, "seebeck_coefficient_by_axis_microvolt_per_K": {"a": {"300 K": [565, 368, 182, 58], "600 K": [663, 465, 271, 112], "900 K": [723, 525, 330, 154]}, "c": {"300 K": [564, 367, 181, 57], "600 K": [662, 464, 271, 114], "900 K": [726, 528, 332, 159]}}, "conductivity_over_relaxation_time_1e18_per_ohm_m_s": {"300 K": [0.025, 0.25, 2.4, 20], "600 K": [0.022, 0.22, 2.2, 19], "900 K": [0.019, 0.19, 1.9, 17]}, "conductivity_over_relaxation_time_by_axis_1e18_per_ohm_m_s": {"a": {"300 K": [0.023, 0.23, 2.3, 19], "600 K": [0.021, 0.21, 2.1, 18], "900 K": [0.018, 0.18, 1.8, 16]}, "c": {"300 K": [0.028, 0.28, 2.7, 22], "600 K": [0.025, 0.25, 2.4, 21], "900 K": [0.022, 0.22, 2.1, 19]}}, "fermi_level_below_the_valence_band_top_eV": {"300 K": [-0.1, -0.04, 0.03, 0.18], "600 K": [-0.27, -0.15, -0.02, 0.16], "900 K": [-0.46, -0.28, -0.1, 0.13]}, "conductivity_mass_in_electron_masses": {"300 K": [1.1, 1.1, 1.2, 1.4], "600 K": [1.3, 1.3, 1.3, 1.5], "900 K": [1.5, 1.5, 1.5, 1.7]}, "seebeck_mass_in_electron_masses": {"300 K": [1.7, 1.7, 1.8, 2.0], "600 K": [1.9, 1.9, 1.9, 2.1], "900 K": [2.0, 2.0, 2.0, 2.1]}, "highest_power_factor_over_relaxation_time_1e10_W_per_m_K2_s": {"300 K": 8.4, "600 K": 24, "900 K": 41}, "doping_at_that_power_factor_per_cm3": {"300 K": 2e+20, "600 K": 8e+20, "900 K": 1e+21}, "seebeck_coefficient_at_that_power_factor_microvolt_per_K": {"300 K": 129, "600 K": 125, "900 K": 156}, "gap_of_these_bands_eV": 4.9}, "structure": {"cell": {"a": 5.279, "c": 4.768}, "sites": [["Zn", "2c", "1/3", "2/3", 0], ["Ge", "1b", 0, 0, 0.5], ["F", "6k", 0.351, 0, 0.2282]], "relaxed_in": "r²SCAN", "starting_structure": "a calculated one from the Alexandria database"}, "ground_state": {"method": "r²SCAN", "program": "dft", "energy_above_hull_meV_per_atom": 108, "magnetic_order": "none"}, "notes_on_the_results": {"notes": ["The bands are r²SCAN's, corrected by a fit to HSE06's own levels at 43 k-points. Near the edges the fit misses a point that is left out of it by about 1 meV, on average.", "The bands have a gap of 4.90 eV, against a gap of 3.87 eV in r²SCAN with spin–orbit coupling.", "Within 0.3 eV of their top, the valence bands have maxima at a point near k = (0.67, −0.33, 0.21) (2 valleys). Here k is in the reciprocal axes of the conventional cell. Valleys with a barrier of under 15 meV between them count as one.", "The highest power factor is sought among the dopings of 10¹⁷ to 10²¹ per cm³ that give the coefficient the carriers' own sign, and leave the Fermi level within 0.5 eV of the gap. At 900 K it is still rising at one of those limits."]}, "run_times": {"this_property": ["r²SCAN+SOC single point with band energies, 2 runs (9 atoms, 96 k-points): 8 s (bands at 97 k-points) and 9 s (bands at 52 k-points) on 16 vCPUs (Intel Xeon).", "r²SCAN+SOC single point with band energies, 2 runs (9 atoms, 96 k-points): 12 s (bands at 3 k-points) and 13 s (bands at 13 k-points) on 4 vCPUs (Intel Xeon).", "Gaussian-process model of a hybrid's correction to the bands, 3 runs: 1 s each on 4 vCPUs (AMD EPYC), summing to 3 s.", "HSE06+SOC single point with band energies, 2 runs (9 atoms, 4×4×4 k-mesh, light settings): 2.0 min (bands at 18 k-points) and 2.2 min (bands at 12 k-points) on 16 vCPUs (Intel Xeon).", "BoltzTraP2, band interpolation and Boltzmann transport (9 atoms, 3 bands, 112 irreducible k-points): 3 s on 4 vCPUs (AMD EPYC).", "BoltzTraP2, band interpolation and search for valleys (9 atoms, 3 bands, 112 irreducible k-points): 2 s on 4 vCPUs (AMD EPYC).", "Together these used 74 vCPU-minutes."]}}